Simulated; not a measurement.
{"formula": "AgNiF2", "space_group": "R-3m", "property": "electric field gradients and quadrupole couplings", "method": {"name": "r²SCAN+U+rVV10 (U = 2.4 eV on Ni)", "program": "our DFT code", "known_error": "In our tests on 74 crystals, none a known magnet or with a U, 83 quadrupole couplings lay typically 10% from the measured ones, but small ones can be far off, and in four salts with nearly degenerate d orbitals Fe's Mössbauer splittings were mostly 1.6 to 3 times too large."}, "notes": ["The gradients are for atoms at rest. Vzz is the tensor's principal value of largest size. A coupling is the size of eQVzz/h, for the isotope's tabulated quadrupole moment Q (Stone, IAEA, INDC(NDS)-0833, 2021).", "The gradient at Ni is less sure than the known error says. In our repeats of gradients over 0.3 × 10²¹ V/m² that passed our other checks, our DFT code's and VASP's sizes differed by over a quarter at 17 of 48 sites of Ni and 12 of 44 of Ir, against 4% of all others.", "The gradients are those of the magnetic state, whose order, uneven filling of the orbitals or slight distortion can give a site a gradient or an asymmetry that the structure's symmetry forbids. Where it makes a site's atoms differ, the largest is given. An NQR line leaves out the hyperfine field of that order, which would split it.", "The remaining notes are on the crystal's structure and ground state.", "r²SCAN+U+rVV10 can choose the wrong magnetic order, or give one to a crystal that really has none."], "caution": "Some of these results are doubtful; see the notes after them.", "structure": {"cell": {"a": 2.943, "c": 24.058}, "sites": [["Ag", "3a", 0, 0, 0], ["Ni", "3b", 0, 0, 0.5], ["F", "6c", 0, 0, 0.1236]], "relaxed_in": "r²SCAN+U+rVV10 (U = 2.4 eV on Ni)", "starting_structure": "a calculated one from the Alexandria database"}, "values": {"sites": {"Ag": {"Vzz_1e21_V_per_m2": 3.75, "asymmetry": 0.0}, "Ni": {"Vzz_1e21_V_per_m2": 0.29, "asymmetry": 0.0, "Vzz_axis": "along c", "isotope": "61Ni", "quadrupole_coupling_size_MHz": 1.12, "highest_NQR_line_MHz": 0.56}, "F": {"Vzz_1e21_V_per_m2": -2.61, "asymmetry": 0.0}}}, "ground_state": {"method": "r²SCAN+U+rVV10", "program": "our DFT code", "energy_above_hull_meV_per_atom": 293, "magnetic_order": "ferromagnetic", "kind_of_order_is_decided_in_this_method": false}, "notes_on_the_results": {"notes": ["By Löwdin's projections, Ni's d orbitals hold 8.22 electrons, and dxy + dx²−y² − (dxz + dyz)/2 − dz² is −0.04, with z along the axis of Vzz. These counts move charge from anions to cations, so they compare only between sites with like neighbours, and to about 0.03 electron. A positive imbalance makes Vzz more positive, but uneven p orbitals, which aren't counted, often outweigh it.", "At Ag and F, a coarser mesh of k-points may change the gradient by up to a quarter, or by 0.04 × 10²¹ V/m² where it is small.", "The remaining notes are on the crystal's structure and ground state.", "The magnetic order is undecided, since the lowest states are too close to rank with confidence.", "The electrons with a U may settle in several states, and this is the lowest that a search found in this cell.", "The crystal comes out as a metal with its U, which suits insulators: a U favours moments, and an order of charges or orbitals that would open a gap can be missed."]}, "run_times": {"this_property": ["Our DFT code, r²SCAN+U+rVV10 single point with electric field gradients, 2 runs (4 atoms, spin-polarised): 54 s (8,192 k-points) and 86 s (21,296 k-points) on 16 vCPUs (Intel Xeon).", "Our DFT code, r²SCAN+U+rVV10 single point (4 atoms, 6,272 k-points, spin-polarised): 79 s on 16 vCPUs (Intel Xeon).", "Together these used 58 vCPU-minutes."]}}